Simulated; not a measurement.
{"formula": "SrGaTaO5", "space_group": "C2/c", "property": "point defect", "of": {"defect": "interstitial H"}, "method": {"name": "r²SCAN supercell at one k-point, searched from several starting structures in PBEsol, corrected for its size, and set against HSE06's band edges", "program": "VASP 6.6.1, with our DFT code for the band edges and the permittivity, and pydefect 0.10.1 for the correction", "known_error": "Hydrogen's levels were 0.07 eV from measured ones on average in eight semiconductors, though in wide gaps it came out deep where a shallow state is also seen; formation energies were 0.5 eV off for Schottky and Frenkel pairs, nearly all in halides, and a like calculation of neutral oxygen vacancies was 0.8 eV off."}, "notes": ["Charges from +1 to −1 were calculated, in a supercell of 80 atoms whose images lie 10.5 Å apart. There, at one mean-value k-point, away from Γ, VASP relaxed eleven defect structures with PBEsol, and then, with r²SCAN, the best at each charge that the defect held. A relaxation stops, often at its first step in the second functional, once it is predicted to gain under 4 meV more in the first or 8 meV in the second, and that gain is counted. One that runs out of steps may have up to 50 meV left. The size correction (after Kumagai and Oba) uses a static permittivity of 13 to 38 by axis.", "Only its likeliest places were calculated, so a lower one may have been missed. Only the nearest neighbours are listed, so longer bonds may be left out. In such a compound of Ta, HSE06's gap may be too wide as well as too narrow, and the levels' depths err with it. The edges' error also passes into the formation energies of charged states, and of those with a shallow or localised carrier.", "The remaining notes are on the crystal's structure and ground state.", "In a wide-gap oxide of Ti, V, Nb, Ta, Mo or W, the gap in r²SCAN is typically 0 to 15% below the measured edge of absorption, by our tests."], "caution": "Some of these results are doubtful; see the notes after them.", "values": {"host_band_gap_eV": 5.22, "stable_charges": [1, -1], "transition_levels": [{"charges": "+1/-1", "above_valence_band_eV": 4.23, "below_conduction_band_eV": 0.99}], "formation_energy_with_fermi_level_at_valence_band_top_eV": {"+1": -2.33, "-1": 6.13}, "formation_energy_with_fermi_level_in_mid_gap_eV": 0.28, "growth_for_these_energies": {"favours_the_defect": "most", "chemical_potentials_from_elements_at_0_K_eV": {"H": -0.71}, "in_equilibrium_with": ["H₂ gas at 1000 K and 1 bar"]}}, "structure": {"cell": {"a": 6.912, "b": 9.239, "c": 7.482, "beta": 113.98}, "sites": [["Sr", "4e", 0, 0.3301, 0.25], ["Ga", "4e", 0, 0.6864, 0.25], ["Ta", "4a", 0, 0, 0], ["O", "4e", 0, 0.062, 0.25], ["O", "8f", 0.0961, 0.2008, 0.5999], ["O", "8f", 0.2003, 0.4402, 0.9129]], "relaxed_in": "r²SCAN", "starting_structure": "a calculated one from the Alexandria database"}, "ground_state": {"method": "r²SCAN", "program": "our DFT code", "energy_above_hull_meV_per_atom": 0, "magnetic_order": "none"}, "notes_on_the_results": {"notes": ["Aligned by the mean electrostatic potential, HSE06's valence-band top lies 0.74 eV below r²SCAN's, and its conduction-band bottom 0.34 eV above r²SCAN's, whose gap is 4.14 eV with the supercell's settings. These values leave out spin–orbit coupling, which narrows the ground state's gap by 0.05 eV. Unless it is said below, a deep level stays put while those edges move, so its depth changes by that edge's shift.", "The level (+1/−1) takes more than one electron at once (negative U), and there the charge 0 lies 0.60 eV higher with its electron self-trapped (and its self-interaction taken out).", "At a charge of +1, it has 1 O at 0.98 Å. At a charge of −1, it has 1 Ga at 1.62 Å and 1 Sr at 2.33 Å.", "These further numbers aren't settled. The distortion that traps the electron costs 0.88 eV, so that its light would peak at 3.95 eV.", "With the Fermi level at the valence-band top, the formation energy is 2.50 eV at a charge of 0. By these runs that charge is never stable.", "H₂ is taken as no richer than at 1000 K and 1 bar, and all else is at 0 K. Steam and hydrogen's other gaseous compounds are counted only as solids at 0 K, so in a crystal that hydrogen reduces easily the true formation energy is higher. With the Fermi level less than 2.33 eV above the valence-band top its energy is below zero, so it would form until it had pushed the Fermi level back."]}, "run_times": {"this_property": ["Our DFT code, r²SCAN single point (16 atoms, 45 k-points): 3 s on 4 vCPUs (AMD EPYC 9R05).", "Our DFT code, HSE06 single point with band energies (16 atoms, 24 k-points, bands at 1 k-point): 41 s on 16 vCPUs (AMD EPYC).", "Our DFT code, r²SCAN single point with band energies (16 atoms, 100 k-points, bands at 4 k-points): 12 s on 4 vCPUs (Intel Xeon 6975P-C).", "Our DFT code, r²SCAN DFPT Γ-point phonons, permittivity and Born charges with their ground state (16 atoms, 45 k-points, further k-points of its own for the field's response): 27 s on 16 vCPUs (AMD EPYC).", "pydefect, finite-size charge corrections, 14 runs: 2 to 3 s each on 4 vCPUs, summing to 32 s.", "Its runs, timed or not, include those on the perfect crystal, and any on an element, but not those behind its hull of competing phases."]}}